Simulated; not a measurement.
{"formula": "Li2ZnGe", "space_group": "F-43m", "property": "relaxed structure and ground state", "method": {"name": "LAK", "program": "VASP 6.6.1", "in_general": "The crystal is relaxed with density functional theory in VASP, a plane-wave PAW code, using LAK, a meta-GGA functional, with spin. DFT starts from a learned potential's guess (PET-MAD or PET-OMat) where that lies near the starting structure, and from the starting structure too where the guess goes far. A few collinear magnetic orders are tried wherever a moment survives, and the relaxation keeps the starting symmetry unless such an order lowers it. All this is at 0 K, for perfectly ordered crystals, without zero-point energy, spin–orbit coupling, a Hubbard U or long-range dispersion forces. VASP gives the energies, forces and stresses, and our own optimiser moves the atoms and the cell, with the stress corrected for the finite cutoff."}, "values": {"volume_Å3_per_atom": 14.52, "density_g_per_cm3": 4.34, "formation_energy_eV_per_atom": -0.287, "band_gap_eV": 0.14, "least_direct_gap_eV": 1.01, "magnetic_order": "none"}, "structure": {"cell": {"a": 6.148}, "sites": [["Li", "4a", 0, 0, 0], ["Li", "4c", 0.25, 0.25, 0.25], ["Zn", "4b", 0.5, 0.5, 0.5], ["Ge", "4d", 0.75, 0.75, 0.75]], "relaxed_in": "LAK", "starting_structure": "a measured one from the Crystallography Open Database", "before_relaxation": {"space_group": "F-43m", "cell": {"a": 6.114}, "sites": [["Li", "4a", 0, 0, 0], ["Li", "4c", 0.25, 0.25, 0.25], ["Zn", "4b", 0.5, 0.5, 0.5], ["Ge", "4d", 0.75, 0.75, 0.75]]}}, "measured": ["Measured at an unlisted temperature: a = 6.114 Å (Solid State Sciences 8, 208, 2006; COD 1528672). The relaxed volume is 1.7% larger."], "notes_on_the_results": {"notes": ["Relaxed Li₂ZnGe: space group F-43m, 4 atoms in the primitive cell, 14.52 Å³ per atom, 4.34 g/cm³", "Neighbours: Li1 has 4 Ge at 2.66 Å, 4 Li at 2.66 Å and 6 Zn at 3.07 Å. Li2 has 4 Li at 2.66 Å, 4 Zn at 2.66 Å and 6 Ge at 3.07 Å. Zn has 10 Li (4 at 2.66 and 6 at 3.07 Å) and 4 Ge at 2.66 Å. Ge has 10 Li (4 at 2.66 and 6 at 3.07 Å) and 4 Zn at 2.66 Å.", "Formation energy: −0.287 eV per atom, from bcc Li (space group Im-3m), hcp Zn (space group P6_3/mmc) and Ge (space group Fd-3m).", "Magnetism: no moments survive from a start with parallel spins.", "Band gap (LAK): 0.14 eV, indirect, from Γ to X. The least direct gap is 1.01 eV, at Γ."]}, "run_times": {"this_calculation": ["VASP, LAK single point, 3 runs (4 atoms): from 65 s (5×5×5 k-mesh, spin-polarised, light settings) to 82 s (8×8×8 k-mesh) on 4 vCPUs (AMD EPYC), summing to 3.7 min.", "The learned potential PET-OMat, finite-difference Hessian to precondition DFT's relaxation (4 atoms): 9 s on 4 vCPUs (Intel Xeon).", "VASP, LAK relaxation (4 atoms, 6×6×6 k-mesh, 3 steps): 2.6 min on 4 vCPUs (AMD EPYC).", "VASP, LAK single point with band energies (4 atoms, 7×7×7 k-mesh, bands at 97 k-points): 4.3 min on 4 vCPUs (AMD EPYC).", "Together these used 43 vCPU-minutes."]}}